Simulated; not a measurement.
{"subject": "A step of wet etching: the Si–N bond of Si(NHSiH₃)₂(OH)–NHSiH₃, attacked in water by F⁻, with 3 further water molecules", "context": "The cluster is a free molecule that stands for one site of silicon nitride, with no lattice to hold it. The etchant is met in ammonium fluoride and buffered HF. Clusters and etchants are crossed systematically, so this needn't be a workable etch, and one step's rate isn't a film's etch rate.", "cluster_smiles": "O[Si:1](N[SiH3])(N[SiH3])[NH:2][SiH3]", "etchant_smiles": "[F-:3]", "numbered_atoms": "1 is the centre, 2 leaves it, and 3 or an atom like it attacks. Protons on N, O, S and halogens are free to move, so the names are of the starting forms.", "total_charge": -1, "method": {"search": "A learned potential (OrbMol-v2), with a correction for the solvent that we fitted to DFT, searched at random for the complexes, intermediates and saddles, with protons passing directly or by way of the other molecules. It kept only paths on which the named etchant breaks the named bond, though a water may bind the centre too, and which leave the cluster's other bonds whole. So an attack by another of the molecules, on another bond or on a capping group may be faster. Most of that search ran on a quicker network that we taught to copy the potential, which then refined the lowest. All structures are closed shells, so no path by way of radicals, or of the solid's own electrons and holes, was searched.", "structures_and_vibrations": "B3LYP-D4 in PySCF, in a C-PCM continuum of water with SMD's radii (but at least 2 Å for metals), then converged the lowest candidates, followed each saddle downhill to both its ends by relaxations in short steps, and gave the vibrations, by differences of its forces. Its basis is def2-SVP on H to F, and def2-TZVP on heavier atoms without the main groups' f functions, with diffuse functions on N, chalcogens and halogens. Every structure, vibration and energy here is from DFT or beyond. ", "energies": "Final energies are single points by PySCF, in the def2-TZVPD basis with density fitting, in SMD's continuum of water at 25 °C, with SMD18's radii for Br and I and at least 2 Å for each metal. Elements past Kr have def2's scalar-relativistic core potentials, and there is no other relativity, no spin–orbit coupling and no counterpoise correction. The second continuum is C-PCM, with 1.2 times the van der Waals radii (1.32 Å for H, and at least 2.4 Å for metals) and no surface tensions. The values in a vacuum are on the same structures. There most ions with two or more negative charges don't bind their last electrons, which only the basis holds in. CCSD(T) is a composite estimate of its basis limit in a vacuum, with ωB97M-V's solvation energy added: Hartree–Fock in quadruple zeta, MP2's correlation extrapolated from triple and quadruple zeta (both by PySCF), and Psi4's DLPNO-CCSD(T) less its local MP2 in triple zeta, with its normal cut-offs, but for a tight one on pairs and looser ones on triples. The bases are jun-cc-pV(n+d)Z for H, B to F and Al to Cl, cc-pwCVnZ for the d block, and aug-cc-pwCVnZ less its highest diffuse shell for the heavier p block, with core potentials from Cu on. The d block's outer cores and the heavier p block's d shells are correlated, and other cores are frozen. On 14 small reactions of ours, the local approximation was 0.014 eV (0.6% of their mean size) from canonical CCSD(T) on average, and at most 0.04 eV (3%), and bound every complex a little too weakly.", "charges_and_bond_orders": "Charges, Wiberg's bond orders (both in intrinsic atomic orbitals) and frontier levels are ωB97M-V's in SMD. Atoms are numbered by their lines in that point's own structure, and angles are in degrees.", "free_energies": "A free energy adds to each method's energy the zero-point and thermal terms of a rigid rotor and harmonic oscillator, with Grimme's free-rotor entropy for soft modes, at 1 mol/L. Each state is the lowest arrangement that was found for it, with no symmetry number or entropy of conformers, so values are for one bond. Changes of conformer and of hydrogen bonds, the moves of protons away from an intermediate's centre or within the reactants' and products' complexes, and a metal's uptake of water are all taken to be fast.", "barriers_and_rates": "The barrier is the largest rise in free energy along the path, from the separate reactants, their complex, or any intermediate that is reached before that rise's top. B3LYP-D4, with estimated thermal terms, judges which minima off the path are so reached. But where such a minimum seemed deep enough to raise the barrier, and its way in lay within about 30 kJ/mol of that top, ωB97M-V at 25 °C settles it for all methods. Every method's barrier is along the path that is lowest by ωB97M-V, which needn't be its own lowest. Rates are Eyring's, with no tunnelling or recrossing. The continuum is that of pure water at 25 °C at every temperature, which is a rough stand-in for a hot or concentrated bath, and its own entropy is counted in the energy. Bringing molecules together costs a gas's entropy here, so a barrier from the separate reactants probably grows too fast with temperature, by roughly 15 kJ/mol in 100 K, and these rates give no reliable activation energy."}, "known_errors": "These calculations missed their check against measurements, in every method. On 31 measured rates of molecules in water, ωB97M-V's barriers are 13 kJ/mol (17%) off on average, which is over a hundredfold in rate. It orders 49 of 53 clearly different pairs of molecules' rates rightly, but its differences are about as far off as the measured ones are large. Against 19 etch rates of Si, Ge and their compounds, each taken as one site's barrier, it's 27 kJ/mol (30%) off, and orders only 16 of 21 clear pairs rightly, so it doesn't predict selectivities. Its 22 activation energies are 30 kJ/mol (51%) too low on average. No molecule tested an oxidation, fluoride's attack on Si, or any bond of Si or Ge but Si–O, and nothing tested HfO₂, ZrO₂, a low-k film or any III–V compound but AlN. For Si–N bonds, ωB97M-V's barriers are 38 kJ/mol (40%) too low on average against six etch rates of silicon nitride, and they wrongly make it faster than silica in dilute HF. In our own tests, three new searches in place of the one, with an earlier and less thorough way of following them up, moved 102 barriers by 4 kJ/mol (6%) on average, 13 of them by over 10, and by at most 26. Converging and vibrating the structures again in a triple-zeta basis on every atom moved 21 smaller cases' barriers by 1.2 kJ/mol (1.4%) on average, and by at most 4. The forces leave out the grid's response. Adding it, on a finer grid, moved 34 structures' free energies by 0.3 kJ/mol on average (0.4% of a typical barrier), and by at most 3.", "separate_reactants": {"about": "The zero of every level is the cluster alone at 1 mol/L, and the etchant together with its waters at 1 mol/L, each in the continuum.", "cluster": {"centre": "Si2", "centre's_charge": 1.81, "centre's_neighbours": [{"atoms": "Si2–N7", "group": "NH(Si), which leaves", "length_ang": 1.717, "bond_order": 0.75, "charge": -1.2, "hydrogen_bonds_accepted": 0}, {"atoms": "Si2–O1", "group": "OH", "length_ang": 1.654, "bond_order": 0.74, "charge": -0.91, "hydrogen_bonds_accepted": 0, "angle_from_the_leaving_atom": 113}, {"atoms": "Si2–N3", "group": "NH(Si)", "length_ang": 1.715, "bond_order": 0.76, "charge": -1.2, "hydrogen_bonds_accepted": 0, "angle_from_the_leaving_atom": 108}, {"atoms": "Si2–N5", "group": "NH(Si)", "length_ang": 1.712, "bond_order": 0.77, "charge": -1.2, "hydrogen_bonds_accepted": 0, "angle_from_the_leaving_atom": 109}], "highest_filled_eV": -9.811, "lowest_empty_eV": 0.802}, "etchant_with_its_waters": {"molecules": "F⁻ + 3 H₂O", "highest_filled_eV": -11.043, "imaginary_modes_counted_as_real_per_cm": ["44i"]}}, "mechanism": "associative: the centre takes a new group, and the bond breaks afterwards", "lowest_path_found": [{"point": "the reactants' complex", "molecules": "Si₄H₁₃N₃O + F⁻ + 3 H₂O", "free_energy_at_25_C_kJ_per_mol": {"ωB97M-V": 25.1, "PBE0-D3(BJ)": 21.5, "r²SCAN-D4": 15.0, "LC-ωPBE-D3(BJ)": 30.5, "CCSD(T)": 29.7, "ωB97M-V in C-PCM": 20.9}, "energy_without_thermal_terms_by_ωB97M-V_kJ_per_mol": -53.1, "centre": "Si2", "centre's_charge": 1.78, "centre's_neighbours": [{"atoms": "Si2–N7", "group": "NH(Si), which leaves", "length_ang": 1.719, "bond_order": 0.76, "charge": -1.19, "hydrogen_bonds_accepted": 0}, {"atoms": "Si2–O1", "group": "OH", "length_ang": 1.636, "bond_order": 0.79, "charge": -0.94, "hydrogen_bonds_accepted": 0, "angle_from_the_leaving_atom": 103}, {"atoms": "Si2–N3", "group": "NH(Si)", "length_ang": 1.734, "bond_order": 0.74, "charge": -1.18, "hydrogen_bonds_accepted": 1, "angle_from_the_leaving_atom": 115}, {"atoms": "Si2–N5", "group": "NH(Si)", "length_ang": 1.716, "bond_order": 0.76, "charge": -1.2, "hydrogen_bonds_accepted": 0, "angle_from_the_leaving_atom": 108}]}, {"point": "saddle 1", "what": "Between the two ends of its descents, Si2–F9 forms.", "unstable_mode_per_cm": "121i", "that_mode_mostly_changes": ["Si2–F9"], "free_energy_at_25_C_kJ_per_mol": {"ωB97M-V": 46.7, "PBE0-D3(BJ)": 53.4, "r²SCAN-D4": 43.2, "LC-ωPBE-D3(BJ)": 54.8, "CCSD(T)": 53.2, "ωB97M-V in C-PCM": 48.9}, "energy_without_thermal_terms_by_ωB97M-V_kJ_per_mol": -27.7, "centre": "Si2", "centre's_charge": 1.76, "centre's_neighbours": [{"atoms": "Si2–N7", "group": "NH(Si), which leaves", "length_ang": 1.745, "bond_order": 0.72, "charge": -1.17, "hydrogen_bonds_accepted": 1}, {"atoms": "Si2–O1", "group": "OH", "length_ang": 1.669, "bond_order": 0.72, "charge": -0.9, "hydrogen_bonds_accepted": 0, "angle_from_the_leaving_atom": 117}, {"atoms": "Si2–N3", "group": "NH(Si)", "length_ang": 1.724, "bond_order": 0.77, "charge": -1.18, "hydrogen_bonds_accepted": 0, "angle_from_the_leaving_atom": 117}, {"atoms": "Si2–N5", "group": "NH(Si)", "length_ang": 1.762, "bond_order": 0.66, "charge": -1.19, "hydrogen_bonds_accepted": 0, "angle_from_the_leaving_atom": 100}, {"atoms": "Si2–F9", "group": "F", "length_ang": 2.231, "bond_order": 0.2, "charge": -0.67, "hydrogen_bonds_accepted": 2, "angle_from_the_leaving_atom": 81}]}, {"point": "intermediate 1", "what": "an adduct", "molecules": "Si₄H₁₃N₃OF⁻ + 3 H₂O", "free_energy_at_25_C_kJ_per_mol": {"ωB97M-V": 26.9, "PBE0-D3(BJ)": 36.1, "r²SCAN-D4": 22.7, "LC-ωPBE-D3(BJ)": 38.2, "CCSD(T)": 29.5, "ωB97M-V in C-PCM": 25.0}, "energy_without_thermal_terms_by_ωB97M-V_kJ_per_mol": -53.9, "centre": "Si2", "centre's_charge": 1.76, "centre's_neighbours": [{"atoms": "Si2–N7", "group": "NH(Si), which leaves", "length_ang": 1.744, "bond_order": 0.73, "charge": -1.18, "hydrogen_bonds_accepted": 0}, {"atoms": "Si2–O1", "group": "OH", "length_ang": 1.793, "bond_order": 0.53, "charge": -0.85, "hydrogen_bonds_accepted": 2, "angle_from_the_leaving_atom": 91}, {"atoms": "Si2–N3", "group": "NH(Si)", "length_ang": 1.766, "bond_order": 0.69, "charge": -1.16, "hydrogen_bonds_accepted": 1, "angle_from_the_leaving_atom": 119}, {"atoms": "Si2–N5", "group": "NH(Si)", "length_ang": 1.749, "bond_order": 0.73, "charge": -1.18, "hydrogen_bonds_accepted": 0, "angle_from_the_leaving_atom": 121}, {"atoms": "Si2–F9", "group": "F", "length_ang": 1.797, "bond_order": 0.39, "charge": -0.62, "hydrogen_bonds_accepted": 0, "angle_from_the_leaving_atom": 88}]}, {"point": "saddle 2", "what": "Between the two ends of its descents, H30 moves from O12 to N7.", "unstable_mode_per_cm": "946i", "that_mode_mostly_changes": ["O12–H30", "N7–H30"], "free_energy_at_25_C_kJ_per_mol": {"ωB97M-V": 61.1, "PBE0-D3(BJ)": 61.5, "r²SCAN-D4": 44.9, "LC-ωPBE-D3(BJ)": 68.3, "CCSD(T)": 65.6, "ωB97M-V in C-PCM": 58.4}, "energy_without_thermal_terms_by_ωB97M-V_kJ_per_mol": -12.6, "note": "By ωB97M-V, with the thermal terms, it lies under a neighbouring minimum, and so is no barrier from that side.", "centre": "Si2", "centre's_charge": 1.77, "centre's_neighbours": [{"atoms": "Si2–N7", "group": "NH₂(Si), which leaves", "length_ang": 1.92, "bond_order": 0.5, "charge": -1.03, "hydrogen_bonds_accepted": 0}, {"atoms": "Si2–O1", "group": "OH", "length_ang": 1.701, "bond_order": 0.65, "charge": -0.88, "hydrogen_bonds_accepted": 1, "angle_from_the_leaving_atom": 87}, {"atoms": "Si2–N3", "group": "NH(Si)", "length_ang": 1.737, "bond_order": 0.75, "charge": -1.18, "hydrogen_bonds_accepted": 0, "angle_from_the_leaving_atom": 93}, {"atoms": "Si2–N5", "group": "NH(Si)", "length_ang": 1.743, "bond_order": 0.74, "charge": -1.18, "hydrogen_bonds_accepted": 0, "angle_from_the_leaving_atom": 94}, {"atoms": "Si2–F9", "group": "F", "length_ang": 1.771, "bond_order": 0.43, "charge": -0.63, "hydrogen_bonds_accepted": 0, "angle_from_the_leaving_atom": 177}], "other_changing_bonds": [{"atoms": "N7–H30", "length_ang": 1.24, "bond_order": 0.49}, {"atoms": "O12–H30", "length_ang": 1.29, "bond_order": 0.37}], "other_imaginary_modes_counted_as_real_per_cm": ["18i"]}, {"point": "intermediate 2", "what": "an adduct", "molecules": "Si₄H₁₄N₃OF + OH⁻ + 2 H₂O", "free_energy_at_25_C_kJ_per_mol": {"ωB97M-V": 65.1, "PBE0-D3(BJ)": 69.1, "r²SCAN-D4": 54.0, "LC-ωPBE-D3(BJ)": 73.7, "CCSD(T)": 70.6, "ωB97M-V in C-PCM": 64.8}, "energy_without_thermal_terms_by_ωB97M-V_kJ_per_mol": -18.8, "centre": "Si2", "centre's_charge": 1.78, "centre's_neighbours": [{"atoms": "Si2–N7", "group": "NH₂(Si), which leaves", "length_ang": 1.978, "bond_order": 0.44, "charge": -0.96, "hydrogen_bonds_accepted": 0}, {"atoms": "Si2–O1", "group": "OH", "length_ang": 1.686, "bond_order": 0.69, "charge": -0.91, "hydrogen_bonds_accepted": 0, "angle_from_the_leaving_atom": 86}, {"atoms": "Si2–N3", "group": "NH(Si)", "length_ang": 1.748, "bond_order": 0.73, "charge": -1.17, "hydrogen_bonds_accepted": 1, "angle_from_the_leaving_atom": 91}, {"atoms": "Si2–N5", "group": "NH(Si)", "length_ang": 1.73, "bond_order": 0.75, "charge": -1.19, "hydrogen_bonds_accepted": 0, "angle_from_the_leaving_atom": 91}, {"atoms": "Si2–F9", "group": "F", "length_ang": 1.746, "bond_order": 0.45, "charge": -0.62, "hydrogen_bonds_accepted": 0, "angle_from_the_leaving_atom": 178}]}, {"point": "saddle 3", "what": "Between the two ends of its descents, Si2–N7 breaks and H13 moves from O1 to O12.", "unstable_mode_per_cm": "637i", "that_mode_mostly_changes": ["O1–H13", "O12–H13"], "free_energy_at_25_C_kJ_per_mol": {"ωB97M-V": 64.0, "PBE0-D3(BJ)": 66.9, "r²SCAN-D4": 50.4, "LC-ωPBE-D3(BJ)": 74.4, "CCSD(T)": 71.2, "ωB97M-V in C-PCM": 63.5}, "energy_without_thermal_terms_by_ωB97M-V_kJ_per_mol": -6.0, "note": "By ωB97M-V, with the thermal terms, it lies under a neighbouring minimum, and so is no barrier from that side.", "centre": "Si2", "centre's_charge": 1.77, "centre's_neighbours": [{"atoms": "Si2–N7", "group": "NH₂(Si), which leaves", "length_ang": 2.155, "bond_order": 0.31, "charge": -0.95, "hydrogen_bonds_accepted": 0}, {"atoms": "Si2–O1", "group": "O", "length_ang": 1.62, "bond_order": 0.85, "charge": -1.07, "hydrogen_bonds_accepted": 1, "angle_from_the_leaving_atom": 88}, {"atoms": "Si2–N3", "group": "NH(Si)", "length_ang": 1.746, "bond_order": 0.72, "charge": -1.19, "hydrogen_bonds_accepted": 0, "angle_from_the_leaving_atom": 88}, {"atoms": "Si2–N5", "group": "NH(Si)", "length_ang": 1.745, "bond_order": 0.73, "charge": -1.18, "hydrogen_bonds_accepted": 0, "angle_from_the_leaving_atom": 87}, {"atoms": "Si2–F9", "group": "F", "length_ang": 1.744, "bond_order": 0.45, "charge": -0.63, "hydrogen_bonds_accepted": 0, "angle_from_the_leaving_atom": 175}], "other_changing_bonds": [{"atoms": "O1–H13", "length_ang": 1.256, "bond_order": 0.38}, {"atoms": "O12–H13", "length_ang": 1.171, "bond_order": 0.47}]}, {"point": "the products' complex", "molecules": "Si₃H₈N₂OF⁻ + SiH₅N + 3 H₂O", "free_energy_at_25_C_kJ_per_mol": {"ωB97M-V": 6.7, "PBE0-D3(BJ)": 6.9, "r²SCAN-D4": -2.3, "LC-ωPBE-D3(BJ)": 16.1, "CCSD(T)": 5.2, "ωB97M-V in C-PCM": 7.6}, "energy_without_thermal_terms_by_ωB97M-V_kJ_per_mol": -55.0, "centre": "Si2", "centre's_charge": 1.84, "centre's_neighbours": [{"atoms": "Si2–N7", "group": "NH₂(Si), which leaves", "length_ang": 3.913, "bond_order": 0, "charge": -1.01, "hydrogen_bonds_accepted": 1}, {"atoms": "Si2–O1", "group": "O", "length_ang": 1.584, "bond_order": 0.97, "charge": -1.04, "hydrogen_bonds_accepted": 3}, {"atoms": "Si2–N3", "group": "NH(Si)", "length_ang": 1.723, "bond_order": 0.73, "charge": -1.2, "hydrogen_bonds_accepted": 0}, {"atoms": "Si2–N5", "group": "NH(Si)", "length_ang": 1.726, "bond_order": 0.74, "charge": -1.2, "hydrogen_bonds_accepted": 0}, {"atoms": "Si2–F9", "group": "F", "length_ang": 1.646, "bond_order": 0.57, "charge": -0.6, "hydrogen_bonds_accepted": 0}], "imaginary_modes_counted_as_real_per_cm": ["14i"]}], "barrier": {"at_25_C_kJ_per_mol": {"ωB97M-V": 65.1, "PBE0-D3(BJ)": 69.1, "r²SCAN-D4": 54.0, "LC-ωPBE-D3(BJ)": 74.4, "CCSD(T)": 71.2, "ωB97M-V in C-PCM": 64.8}, "range_over_the_methods_kJ_per_mol": 20.4, "that_range_as_percent_of_ωB97M-V's_barrier": 31, "by_ωB97M-V_it_runs": "from the separate reactants to intermediate 2", "its_parts_by_ωB97M-V_kJ_per_mol": {"energy_in_a_vacuum": -83.6, "the_continuum": 64.8, "zero_point_energy": 17.8, "thermal_enthalpy": -6.5, "minus_T_times_entropy": 72.5}, "the_same_rise_by_the_structures'_B3LYP-D4_kJ_per_mol": 83.7}, "rates": [{"celsius": 25, "barrier_by_ωB97M-V_kJ_per_mol": 65.1, "log10_of_the_rate_per_second_with_1_mol_per_L_of_etchant": {"ωB97M-V": 1.4, "PBE0-D3(BJ)": 0.7, "r²SCAN-D4": 3.3, "LC-ωPBE-D3(BJ)": -0.2, "CCSD(T)": 0.3, "ωB97M-V in C-PCM": 1.4}, "log10_of_the_dilute_rate_constant_from_the_separate_reactants_by_ωB97M-V_L_per_mol_s": 1.4}, {"celsius": 80, "barrier_by_ωB97M-V_kJ_per_mol": 77.7, "log10_of_the_rate_per_second_with_1_mol_per_L_of_etchant": {"ωB97M-V": 1.4, "PBE0-D3(BJ)": 0.8, "r²SCAN-D4": 3.0, "LC-ωPBE-D3(BJ)": 0.0, "CCSD(T)": 0.5, "ωB97M-V in C-PCM": 1.4}}], "net_reaction": {"about": "That bond's reaction with the neutral reagent, between separate molecules in the continuum with no explicit water, each at 1 mol/L but for water, which is pure. Against eight measured equilibria, ωB97M-V's net reactions are 28 kJ/mol (109%) too favourable for the four in which HF replaces a borate's OH, and 6 (47%) off on average for the rest. Against the NBS tables (Wagman et al., J. Phys. Chem. Ref. Data 11, Suppl. 2, 1982), ωB97M-V in SMD hydrates a lone HF 14 kJ/mol (43%) too weakly, and a water 4 kJ/mol (16%) too strongly, which by itself makes the side with HF too high.", "smiles": "F + O[Si](N[SiH3])(N[SiH3])N[SiH3] >> N[SiH3] + O[Si](F)(N[SiH3])N[SiH3]", "free_energy_at_25_C_kJ_per_mol": {"ωB97M-V": -74.9, "PBE0-D3(BJ)": -68.6, "r²SCAN-D4": -79.8, "LC-ωPBE-D3(BJ)": -66.6, "CCSD(T)": -74.7, "ωB97M-V in C-PCM": -76.6}, "energy_without_thermal_terms_by_ωB97M-V_kJ_per_mol": -65.8}, "other_saddles_or_held_points": {"about": "These are the structures' own B3LYP-D4 energies, with no thermal terms, above the reactants' complex. None is on the paths above.", "list": [{"between": ["the products' complex", "an adduct"], "is_a_saddle": true, "energy_kJ_per_mol": 48.3, "changing_bonds_ang": ["Si–N 2.31"]}, {"between": ["intermediate 1", "an adduct"], "is_a_saddle": true, "energy_kJ_per_mol": 74.0, "changing_bonds_ang": ["N–H 1.21", "O–H 1.33"]}, {"between": ["the products' complex", "intermediate 1"], "is_a_saddle": true, "energy_kJ_per_mol": 82.7, "changing_bonds_ang": ["Si–N 1.96", "N–H 1.21", "O–H 1.32", "O–H 1.68"]}]}, "starts_in_the_search": 10016, "series": ["Si(OH)–NHSiH₃, with NHSiH₃ or OSiH₃ on the centre, in which what changes is the number of OSiH₃ groups on the centre", "Si(OH)–NHSiH₃, with OH or NHSiH₃ on the centre, in which what changes is the number of NHSiH₃ groups on the centre", "Si(NHSiH₃)₂(OH)–NHSiH₃ with each etchant"], "structures_ang": {"the separate cluster": ["O -1.642 1.956 1.097", "Si -0.668 0.777 0.466", "N 0.678 0.468 1.483", "Si 1.317 -1.089 1.892", "N -0.124 1.355 -1.051", "Si 1.510 1.366 -1.620", "N -1.495 -0.709 0.227", "Si -1.572 -1.609 -1.249", "H -2.091 1.777 1.937", "H 1.152 1.270 1.901", "H 2.598 -0.873 2.610", "H 1.571 -1.911 0.683", "H 0.411 -1.870 2.775", "H -0.816 1.770 -1.677", "H 2.138 0.027 -1.495", "H 1.485 1.760 -3.050", "H 2.373 2.328 -0.883", "H -2.014 -1.101 1.014", "H -2.256 -2.893 -0.956", "H -2.333 -0.905 -2.315", "H -0.219 -1.894 -1.790"], "the reactants' complex": ["O 1.902 0.131 -0.166", "Si 0.514 0.361 0.670", "N 0.218 -0.973 1.737", "Si -1.329 -1.284 2.472", "N -0.918 0.489 -0.265", "Si -1.720 1.949 -0.712", "N 0.774 1.869 1.454", "Si 2.034 3.013 1.159", "F 1.963 -1.722 -1.899", "O 0.430 -3.162 -0.324", "O 0.107 -0.893 -3.508", "O -1.753 -2.135 -1.796", "H 1.948 -0.598 -0.860", "H 1.020 -1.272 2.296", "H -1.981 -0.044 2.971", "H -1.111 -2.202 3.617", "H -2.258 -1.925 1.510", "H -1.275 -0.365 -0.707", "H -2.822 1.594 -1.642", "H -2.303 2.657 0.459", "H -0.821 2.917 -1.396", "H 0.123 2.115 2.200", "H 3.373 2.536 1.600", "H 2.142 3.347 -0.284", "H 1.712 4.248 1.917", "H 1.057 -2.702 -0.944", "H 0.372 -2.546 0.435", "H 0.856 -1.186 -2.914", "H 0.029 0.061 -3.357", "H -1.207 -1.692 -2.483", "H -1.079 -2.586 -1.239"], "saddle 1": ["O 0.796 -1.988 -0.570", "Si 0.300 -0.461 -0.111", "N -1.387 -0.105 -0.124", "Si -2.452 -0.249 1.221", "N 0.565 -0.689 1.616", "Si 1.044 -2.112 2.450", "N 1.404 0.856 -0.415", "Si 2.791 1.166 0.581", "F 0.032 -0.291 -2.319", "O -0.928 2.125 -2.902", "O -1.846 -1.919 -3.159", "O -0.290 3.184 -0.289", "H 0.742 -2.113 -1.529", "H -1.805 0.179 -1.006", "H -2.499 -1.617 1.802", "H -3.818 0.085 0.734", "H -2.133 0.683 2.336", "H 0.392 0.116 2.218", "H 1.059 -1.806 3.906", "H 0.119 -3.257 2.234", "H 2.403 -2.588 2.074", "H 1.533 1.074 -1.404", "H 3.640 2.143 -0.151", "H 2.407 1.770 1.881", "H 3.621 -0.034 0.865", "H -0.572 1.219 -2.729", "H -0.791 2.590 -2.052", "H -2.419 -2.044 -2.389", "H -1.141 -1.296 -2.841", "H 0.278 2.377 -0.220", "H -1.044 3.000 0.291"], "intermediate 1": ["O -0.885 -1.134 1.081", "Si 0.319 -0.236 0.101", "N 0.623 0.958 1.367", "Si 1.931 2.085 1.376", "N 1.392 -1.609 -0.050", "Si 2.842 -1.694 -0.967", "N -0.890 0.096 -1.112", "Si -0.701 1.073 -2.509", "F 1.479 0.686 -0.915", "O -1.878 2.545 1.212", "O -2.019 -3.214 -0.269", "O -3.236 0.095 1.585", "H -0.532 -1.497 1.906", "H 0.260 0.722 2.290", "H 1.761 3.178 0.384", "H 1.946 2.719 2.725", "H 3.279 1.492 1.167", "H 1.087 -2.480 0.378", "H 2.667 -1.447 -2.425", "H 3.367 -3.083 -0.828", "H 3.919 -0.780 -0.502", "H -1.829 -0.254 -0.937", "H -0.315 2.483 -2.232", "H 0.273 0.545 -3.502", "H -2.027 1.119 -3.192", "H -0.996 2.114 1.177", "H -2.481 1.777 1.322", "H -1.544 -3.251 -1.112", "H -2.387 -0.389 1.398", "H -3.832 -0.159 0.865", "H -1.597 -2.461 0.217"], "saddle 2": ["O -1.139 0.029 -1.582", "Si 0.095 -0.607 -0.600", "N 1.311 0.458 0.036", "Si 2.813 0.862 -0.697", "N 0.170 -2.331 -0.355", "Si 1.014 -3.468 -1.336", "N -1.073 -0.326 0.898", "Si -2.777 -0.757 0.718", "F 1.102 -0.828 -2.040", "O -1.562 2.760 -0.942", "O 1.321 2.747 2.690", "O -1.016 2.099 1.619", "H -0.934 -0.025 -2.527", "H 1.131 0.911 0.928", "H 2.687 1.570 -2.000", "H 3.514 1.791 0.235", "H 3.714 -0.301 -0.918", "H -0.311 -2.729 0.448", "H 0.792 -4.810 -0.728", "H 2.484 -3.253 -1.393", "H 0.525 -3.541 -2.739", "H -0.678 -0.809 1.713", "H -3.321 -1.040 2.072", "H -3.519 0.384 0.141", "H -2.972 -1.963 -0.120", "H -1.461 1.849 -1.289", "H -1.391 2.630 0.030", "H 1.850 3.078 1.950", "H 0.426 2.526 2.288", "H -1.054 0.861 1.257", "H -1.742 2.236 2.245"], "intermediate 2": ["O 0.375 -2.642 0.031", "Si 0.553 -0.995 -0.279", "N 1.973 -0.180 0.331", "Si 3.530 -0.185 -0.426", "N -0.670 -0.143 -1.158", "Si -0.645 0.222 -2.839", "N -0.403 -0.702 1.427", "Si -1.869 -1.690 1.726", "F 1.399 -1.323 -1.770", "O 0.974 2.729 0.184", "O -3.124 1.313 0.223", "O -1.063 1.941 1.634", "H 0.727 -3.207 -0.671", "H 1.990 0.085 1.314", "H 3.550 0.574 -1.702", "H 4.464 0.489 0.516", "H 4.075 -1.541 -0.697", "H -1.450 0.285 -0.655", "H -0.719 -0.975 -3.719", "H 0.543 1.007 -3.270", "H -1.849 1.051 -3.121", "H 0.260 -0.905 2.184", "H -1.461 -2.954 2.372", "H -2.746 -0.929 2.647", "H -2.576 -1.938 0.456", "H 0.187 2.496 0.774", "H 1.393 1.860 0.044", "H -3.235 2.007 -0.443", "H -2.352 1.629 0.813", "H -0.636 0.338 1.543", "H -1.193 2.279 2.532"], "saddle 3": ["O 1.242 -0.704 -0.550", "Si 0.022 0.347 -0.735", "N -0.592 1.212 0.652", "Si -0.187 2.824 1.089", "N -0.815 0.449 -2.263", "Si -0.509 1.612 -3.494", "N -1.323 -1.254 -0.215", "Si -0.807 -2.805 -0.915", "F 0.978 1.735 -1.180", "O -0.700 -1.640 2.693", "O 2.805 0.882 2.838", "O 1.767 -1.334 1.733", "H 1.524 -1.056 0.622", "H -1.229 0.742 1.289", "H 1.257 3.027 1.399", "H -0.942 3.145 2.333", "H -0.553 3.844 0.072", "H -1.574 -0.195 -2.466", "H -1.447 1.314 -4.613", "H 0.869 1.558 -4.053", "H -0.757 3.020 -3.083", "H -1.278 -1.342 0.815", "H -1.984 -3.714 -0.955", "H 0.223 -3.415 -0.054", "H -0.331 -2.617 -2.300", "H 0.253 -1.586 2.388", "H -0.834 -2.567 2.937", "H 2.445 1.605 2.302", "H -2.296 -1.021 -0.437", "H 2.435 0.052 2.426", "H 2.338 -2.115 1.726"], "the products' complex": ["O 0.130 -1.798 -0.837", "Si -0.243 -1.181 0.572", "N -1.609 -0.135 0.670", "Si -3.065 -0.291 1.588", "N 1.081 -0.353 1.306", "Si 0.993 0.813 2.586", "N 1.484 1.883 -1.143", "Si 0.523 3.295 -0.843", "F -0.719 -2.387 1.587", "O 0.086 0.023 -2.862", "O -1.380 -3.683 -1.929", "O 2.705 -2.083 -1.449", "H 2.419 2.031 -1.525", "H -1.574 0.689 0.068", "H -2.786 -0.469 3.037", "H -3.857 0.949 1.398", "H -3.898 -1.449 1.164", "H 2.013 -0.720 1.107", "H 2.356 0.979 3.152", "H 0.066 0.389 3.667", "H 0.524 2.137 2.103", "H 1.540 1.190 -0.390", "H -0.827 2.843 -0.430", "H 1.045 4.212 0.208", "H 0.436 4.061 -2.111", "H 0.572 0.740 -2.391", "H 0.053 -0.689 -2.174", "H -2.014 -3.214 -2.490", "H -0.824 -2.959 -1.516", "H 1.739 -1.998 -1.201", "H 3.030 -2.826 -0.922"]}, "run_times": ["search by a learned potential (OrbMol-v2) plus a model of solvation (31 atoms): 1,073 s on 32 vCPUs (AMD EPYC).", "convergence of saddles, with the descents to their ends, by B3LYP-D4 in C-PCM water, in PySCF, 8 runs (31 atoms): 549 to 1,686 s each on 16 vCPUs (AMD EPYC).", "relaxation of the lowest candidates by B3LYP-D4 in C-PCM water, in PySCF, 4 runs (31 atoms): 383 to 920 s each on 16 vCPUs (AMD EPYC, Intel Xeon).", "vibrations by B3LYP-D4 in C-PCM water, in PySCF, 8 runs (31 atoms): 602 to 909 s each on 32 vCPUs (AMD EPYC, Intel Xeon).", "def2-TZVPD single points in PySCF, in four functionals in SMD water, and in ωB97M-V also in C-PCM and a vacuum, 10 runs (31 atoms): 591 to 829 s each on 8 vCPUs (AMD EPYC, Intel Xeon).", "search by a learned potential (OrbMol-v2) plus a model of solvation, 3 runs (10 to 21 atoms): 163 to 337 s each on 16 vCPUs (AMD EPYC, Intel Xeon).", "relaxation of the lowest candidates by B3LYP-D4 in C-PCM water, in PySCF (21 atoms): 268 s on 8 vCPUs (AMD EPYC).", "vibrations by B3LYP-D4 in C-PCM water, in PySCF, 2 runs (16 to 21 atoms): 175 to 590 s each on 16 vCPUs (AMD EPYC).", "relaxation of the lowest candidates by B3LYP-D4 in C-PCM water, in PySCF, 4 runs (2 to 16 atoms): 12 to 262 s each on 4 vCPUs (AMD EPYC, Intel Xeon).", "vibrations by B3LYP-D4 in C-PCM water, in PySCF, 3 runs (2 to 10 atoms): 7 to 75 s each on 4 vCPUs (AMD EPYC, Intel Xeon).", "search by a learned potential (OrbMol-v2) plus a model of solvation, 2 runs (2 to 7 atoms): 11 to 22 s each on 4 vCPUs (AMD EPYC).", "def2-TZVPD single points in PySCF, in four functionals in SMD water, and in ωB97M-V also in C-PCM and a vacuum, 5 runs (2 to 21 atoms): 11 to 274 s each on 4 vCPUs (AMD EPYC, Intel Xeon)."]}